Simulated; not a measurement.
{"formula": "LaNiRhGa2", "space_group": "P4/nmm", "property": "Bader charges", "method": {"name": "r²SCAN, with Bader's analysis of the density", "program": "our DFT code", "known_error": "In our tests on over 100 crystals, our DFT code's and VASP's mean charges of an element differed by 0.01 e in the median, and by about 0.3 e at most, in perchlorates, where our DFT code's match a calculation with all the electrons."}, "notes": ["Sites are numbered by element in the order of the structure's list, and are given only where an element's atoms differ by 0.05 e or more.", "A Bader charge is not an oxidation state: in a salt it's usually smaller, and in an alloy it also counts how the atoms share the space.", "Our own script averages the atoms' charges, and gives any maximum of the density on a bond between two like atoms of a non-metal or metalloid to those atoms.", "Electrons between the atoms, as in an electride, count as an atom's unless the density has a maximum there."], "structure": {"origin_choice": 2, "cell": {"a": 4.296, "c": 9.724}, "sites": [["La", "2c", 0.25, 0.25, 0.2457], ["Ni", "2c", 0.25, 0.25, 0.6216], ["Rh", "2a", 0.75, 0.25, 0], ["Ga", "2b", 0.75, 0.25, 0.5], ["Ga", "2c", 0.25, 0.25, 0.8696]], "relaxed_in": "r²SCAN", "starting_structure": "a calculated one from the Open Quantum Materials Database"}, "values": {"mean_charges_e": {"La": 1.56, "Ni": -0.72, "Rh": -0.83, "Ga": 0.0}, "charges_of_unlike_sites_e": {"Ga1": -0.11, "Ga2": 0.1}, "mean_basin_volumes_Å3": {"La": 21.0, "Ni": 17.1, "Rh": 19.6, "Ga": 16.0}}, "ground_state": {"method": "r²SCAN", "program": "our DFT code", "energy_above_hull_meV_per_atom": 0, "magnetic_order": "none"}, "run_times": {"this_property": ["Our DFT code, r²SCAN single point with Bader charges (10 atoms, 486 k-points): 38 s on 4 vCPUs (AMD EPYC)."]}}